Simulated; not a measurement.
{"formula": "CoNb4C2S4", "space_group": "P2/m", "property": "band gap", "method": {"name": "HSE06, without phonons or spin–orbit coupling", "program": "dft", "known_error": "In our tests HSE06 left no gap in two magnets that are measured to have one of about 1 eV or more."}, "notes": ["The calculation keeps the crystal's symmetry, so it could miss a gap that needs orbitals or charges to order, or atoms to pair.", "The remaining notes are on the crystal's structure and ground state.", "r²SCAN can give a metal moments that are too large, or that the real one lacks, and can choose the wrong order.", "r²SCAN puts the magnetic metals Cr, Fe and Co too low in energy beside many of their compounds, so this crystal's energy above the hull may be too high."], "values": {"band_gap_eV": 0.0}, "structure": {"cell": {"a": 5.753, "b": 3.326, "c": 8.63, "beta": 102.43}, "sites": [["Co", "1a", 0, 0, 0], ["Nb", "2m", 0.1146, 0, 0.3629], ["Nb", "2n", 0.3698, 0.5, 0.6357], ["C", "1f", 0, 0.5, 0.5], ["C", "1g", 0.5, 0, 0.5], ["S", "2m", 0.2763, 0, 0.8323], ["S", "2n", 0.2269, 0.5, 0.1682]], "relaxed_in": "r²SCAN", "starting_structure": "a calculated one from the Materials Project"}, "ground_state": {"method": "r²SCAN", "program": "dft", "energy_above_hull_meV_per_atom": 14, "band_gap_eV": 0.0, "magnetic_order": "antiferromagnetic"}, "run_times": {"this_property": ["HSE06 single point with band energies (22 atoms, 48 k-points, bands at 12 k-points, spin-polarised): 98 s on 16 vCPUs (AMD EPYC).", "HSE06 single point with band energies (22 atoms, 48 k-points, bands at 12 k-points, spin-polarised): 89 s on 32 vCPUs (AMD EPYC).", "PBEsol+U single point, 2 runs (22 atoms, 15 k-points, spin-polarised): 15 to 16 s each on 4 vCPUs (AMD EPYC).", "PBEsol+U search for the lowest filling of the orbitals (22 atoms, 15 k-points, spin-polarised, light settings): 4.3 min on 4 vCPUs (AMD EPYC).", "Together these used 93 vCPU-minutes."]}}